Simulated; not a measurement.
{"formula": "NiPdPtGa", "space_group": "F-43m", "property": "magnetocrystalline anisotropy and orbital moments", "method": {"name": "r²SCAN with spin–orbit coupling, in the projected form, by second variation, summed by tetrahedra", "program": "dft", "known_error": "On 20 ferromagnetic metals in our tests, given their measured structures and orders, it had the measured easy direction for 16 and the anisotropy constant within a factor of two for 10, but another order can reverse its sign. r²SCAN has no unique form for spins that can tilt. On 60 random magnets with small cells, in the DFT code but with smearing, older PAW data and coarser k-meshes, the spin–orbit part in its multicollinear form, which we trust less, differed from the projected form's by a median of 21%, and had the other sign for 6. In the projected form, second variation came within 10% of self-consistent runs for 56 of the 58 of those that had both."}, "notes": ["In the calculated order, spins are opposed in half of the Ni–Ni pairs at 4.25 Å and in all at 6.02 Å. The real crystal's pattern can be another.", "The anisotropy is for 0 K, and includes the dipolar energy. We haven't tested the orbital moments against measurements."], "caution": "Some of these results are doubtful; see the notes after them.", "values": {"anisotropy_constant_MJ_per_m3": 0.13, "anisotropy_energy_meV_per_magnetic_atom": 0.042, "easy_axis": "[1 −1 1]", "direction_is_clear_of_the_k_point_error": false, "orbital_moments_μB": {"spins along [1 −1 1]": {"Ni": 0.046, "Pd": 0.011, "Pt": 0.029}, "spins along [110]": {"Ni": 0.042, "Pd": 0.001, "Pt": 0.013}}}, "structure": {"cell": {"a": 6.015}, "sites": [["Ni", "4a", 0, 0, 0], ["Pd", "4c", 0.25, 0.25, 0.25], ["Pt", "4d", 0.75, 0.75, 0.75], ["Ga", "4b", 0.5, 0.5, 0.5]], "relaxed_in": "r²SCAN", "starting_structure": "a calculated one from the Alexandria database"}, "ground_state": {"method": "r²SCAN", "program": "dft", "energy_above_hull_meV_per_atom": 69, "magnetic_order": "antiferromagnetic"}, "notes_on_the_results": {"notes": ["Spin–orbit coupling is added to the collinear state by second variation. In r²SCAN the spin moments within atomic spheres are Ni ±0.63, Pd ±0.03, Pt ±0.06 μB.", "The easy axis comes out as [1 −1 1]. Spins at right angles to it, along [110], cost 0.042 meV per magnetic atom more, so K = 0.125 MJ/m³, to within about 0.125 from the k-points and how they are summed. K is too near its error, so which direction is easier isn't settled. The order has less symmetry than the crystal, and this is for the domain whose spins are reversed by the shortest step along [101] and kept by that along [011].", "In meV per magnetic atom, the energy along [110] less that along [1 −1 1] is made of −0.040 from spin–orbit coupling in second variation with smearing, +0.085 from removing the smearing and −0.003 from the dipolar fields between the atoms (without a sample's shape). Half the change in each element's spin–orbit energy is Ni −0.040, Pd +0.191, Pt −0.250, Ga +0.018. That splits what two elements cause together equally between them, and would add up to the first part if second order were exact. The shares leave out what removing the smearing adds, so they are at best a rough guide to which element causes the anisotropy.", "Orbital moments are means over a site's atoms, projected on orthogonalised (Löwdin) atomic orbitals, in second variation, and positive where parallel to the atom's spin.", "The elements' parts nearly cancel, so second variation may be far off a self-consistent result.", "The dipolar part is summed over the spin density of the run without spin–orbit coupling. It leaves out each atom's field on itself, taking an atom to be all the points that lie nearest to it.", "In its projected form, r²SCAN sees the spin density only along the direction that is being tested, so a tilt of the spins away from that direction has no exchange field.", "By the DFT code's own check, second variation's spin–orbit part may be off even in sign, through terms of higher order in the coupling or too coarse a k-mesh.", "The finest k-mesh has 10,584 points. The directions' energies are summed on it by tetrahedra, which have no smearing but converge more slowly with the k-mesh. The density, the spin and orbital moments and the elements' shares have a Gaussian smearing of 0.1 eV. The PAW data and the cutoff, of 627 eV, are the defaults of the DFT code.", "The remaining notes are on the crystal's structure and ground state.", "DFT often gives a metal weak moments that the real one lacks, so this one's may not be real."]}, "run_times": {"this_property": ["r²SCAN single point (8 atoms, 392 k-points, spin-polarised): 35 s on 4 vCPUs (Intel Xeon).", "NumPy and SciPy, dipolar sum over the spin density: 4 s on 4 vCPUs (Intel Xeon).", "r²SCAN single point with force-theorem magnetic anisotropy, continued from the converged state, 3 runs (8 atoms, 392 k-points, spin-polarised): from 99 s to 13 min (10,584-point k-mesh for the non-self-consistent bands) on 4 vCPUs (Intel Xeon), summing to 21 min.", "Together these used 86 vCPU-minutes."]}}